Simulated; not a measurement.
{"property": "binding of a point defect to a dislocation", "host": "C", "host_structure": "diamond-cubic", "dislocation": "90° Shockley partial", "burgers_vector": "1/6⟨112⟩, 1.45 Å long", "line": "⟨110⟩", "glide_plane": "{111}", "form": "glide set, with the double-period reconstruction", "defect": "S in place of C", "series": ["Substitutes for C, and its vacancy, at the 90° Shockley partial (double period) in diamond, by defect", "S in place of C at the dislocations of diamond, by dislocation", "Substitutional S at the 90° Shockley partial (double period) in diamond-cubic elements, by host"], "definition": "The defect's energy in the perfect crystal less that at its best place found at the core, each over the same cell without it, so that a positive value means attraction. The defect is defined by the atoms added and removed, and may take any shape. The main value has the Fermi level at the middle of each method's own gap, and on each side the charge that HSE06 makes stable there, among those found. The cores' own bands keep their filling.", "cell": "A periodic cell of 576 atoms, 10.1 Å long along the line, has two straight dislocations of opposite sign, joined by a ribbon of intrinsic stacking fault. Each lies 12 Å from the nearest other, and the cell was strained to cancel its mean stress, except along the line. One dislocation takes the defect.", "method": "Plane-wave PAW DFT in our DFT code, at 0 K, with no vibrations or spin–orbit coupling. Every run has a cutoff of 330 eV (the middle of its fade, and below the program's default for many elements) and Gaussian smearing of 0.01 eV. r²SCAN relaxed the structures, at its own lattice. The values in HSE06 and a dielectric-dependent r²SCAN hybrid (17.3% exact exchange, which is 1/ε∞ in r²SCAN) are single points on those. Each supercell's energy follows our DFT code's search for lower electronic states, magnetic ones included. The reference is a perfect supercell of 576 atoms with the same length along the line. Forces are under 0.02 eV/Å, at the k-point (¼, ¼, ¼). Charged cells have Kumagai and Oba's correction, with r²SCAN's static permittivity (a mean of 5.8), and the two cells are aligned by the potential at the atoms farthest from the cores. A charge counts only where our own test finds its carriers bound to the defect, and not spread through the cell or along a core. A carrier that only a hybrid's own relaxation would trap is missed.", "search": "At the core the learned potential PET-MAD made 79 relaxations, from unlike sites and from random leaps. At each charge of the main search another learned potential relaxed 56 starts. DFT relaxed 24 structures: the lowest of those and some sites picked for their strain or bonding, and at other charges its own lowest and some with a bond opened. The perfect crystal was searched likewise, with 11 in DFT.", "known_errors": "This kind of calculation missed its small check against measurements. In Si, r²SCAN binds neutral O 44% and neutral B 90% more strongly than measured, and neutral Au 53% more weakly, though measurements average over sites. A weaker check of sites, mostly against images of nitride alloys, passed with 9 of 10: in eight cases in GaN, AlN and diamond (four from one experiment) r²SCAN puts the solute on the observed side of the core, as its size alone would, and in GaN it picks the dislocation that gathers more Al, but not the one that gathers more Mg. Binding energies in other hosts, and the charge levels, are unchecked. In 15 repeats, a cell with 1.8 times the atoms changed r²SCAN's binding by 0.025 eV (3%) on average, and by up to 0.08 eV (20%) for a charged dopant in GaAs. In 5, a longer line changed it by 0.016 eV (1%) on average. In 29 random cases, two searches from different seeds, one twice as wide and neither with exchanges of atoms, gave main values within 0.05 eV in 25. For a vacancy and an interstitial in SiC they differed by 0.6 and 0.7 eV (19 and 66%). In 6 cases the energy at some charge differed by over 0.1 eV, so the other charges and the levels are less sure. On 67 bindings in 14 semiconductors, r²SCAN in VASP differed by 0.024 eV (2%) on average, and at most by 0.18 eV (43%), for Cu in InP. That leaves out five in which VASP ended in another spin state, and those in which it gave no value. In 58 tests of r²SCAN, PBEsol and RPBE on small cells, these settings gave forces within 0.5% of those at 600 eV with the default cores.", "charge": {"at_the_core": 0, "in_the_perfect_crystal": 1}, "binding_energy_eV": {"r²SCAN": 4.23, "HSE06": 4.23, "dielectric-dependent r²SCAN hybrid": 4.23}, "agreement": "All find attraction. They span 0.00 eV, or 0% of their mean size.", "by_charge": {"+2": {"r²SCAN at the core": "4 C at 1.71–1.91 Å, 0.0 μB", "r²SCAN in the perfect crystal": "4 C at 1.70 Å, 0.0 μB", "binding_eV": {"r²SCAN": 1.76, "HSE06": 1.73}}, "+1": {"r²SCAN at the core": "4 C at 1.71–1.88 Å, 1.0 μB", "r²SCAN in the perfect crystal": "4 C at 1.69–1.81 Å, 1.0 μB", "binding_eV": {"r²SCAN": 3.23, "HSE06": 3.25}}, "0": {"r²SCAN at the core": "4 C at 1.74–1.90 Å, 0.0 μB", "r²SCAN in the perfect crystal": "4 C at 1.72–1.74 Å, 0.0 μB", "binding_eV": {"r²SCAN": 5.22, "HSE06": 5.25}}, "−1": {"r²SCAN at the core": "5 C at 1.76–1.96 Å, 1.0 μB", "r²SCAN in the perfect crystal": "4 C at 1.71–1.81 Å, 1.0 μB", "binding_eV": {"r²SCAN": 6.18, "HSE06": 6.28}}, "−2": {"r²SCAN at the core": "6 C at 1.76–1.93 Å, 0.0 μB", "r²SCAN in the perfect crystal": "leaves electrons in a band"}}, "charge_levels": {"about": "Transitions between the charges that count, in eV above the perfect crystal's valence edge, so with no shallow, hydrogen-like ones. HSE06 has only the charges that r²SCAN makes stable, or nearly so, in or near its gap, at the core or in the crystal. The core's are given only within the window in which the clean core stays neutral, as judged by the clean array's bands and by opening a bond to trap two carriers.", "r²SCAN": {"crystal's_gap": 4.38, "in_the_perfect_crystal": {"+2/+1": 1.86, "+1/0": 3.19}, "window": [0.01, 3.88], "at_the_core": {"+2/+1": 0.39, "+1/0": 1.2, "0/−1": 3.46, "−1/−2": 3.56}, "binding_eV_with_the_Fermi_level_at_the_window's_ends": [1.76, 5.96]}, "HSE06": {"crystal's_gap": 5.29, "in_the_perfect_crystal": {"+2/+1": 2.43, "+1/0": 3.66, "0/−1": 5.24}, "window": [0.01, 4.81], "at_the_core": {"+2/+1": 0.91, "+1/0": 1.66, "0/−2": 4.18}, "binding_eV_with_the_Fermi_level_at_the_window's_ends": [1.73, 6.51]}}, "by_place": {"about": "r²SCAN's binding at each unlike place that it relaxed, with the charge 0 there and in the perfect crystal.", "columns": ["x from the core's middle (Å)", "y", "the clean site's volume (% over the crystal's)", "nearest atoms", "binding (eV)"], "rows": [[1.8, -0.5, 6.2, "4 C at 1.74–1.90 Å", 5.22], [-1.6, -0.5, 6.4, "4 C at 1.74–1.90 Å", 5.13], [1.5, 1.8, 11.8, "4 C at 1.75–1.89 Å", 3.79], [0.0, 1.3, 10.9, "4 C at 1.72–1.86 Å", 3.78], [0.2, -0.6, 2.6, "4 C at 1.67–2.06 Å", 3.67], [-0.8, 1.8, 9.0, "4 C at 1.73–1.84 Å", 3.34], [5.9, -6.1, -0.3, "4 C at 1.72–1.74 Å", 0.11, "between the dislocations"], [-1.5, -2.6, -7.9, "4 C at 1.67–1.70 Å", -0.8]]}, "structures_in_r²SCAN": {"about": "Of the main states. Atoms are given in Å from the guest, with z along the line, and at the core y normal to {111}. The crystal's nearest neighbours are 1.54 Å apart. A Löwdin charge depends on its basis, and suits only a comparison of the two places.", "clean_core": {"period_ang": 5.03, "in_5.03_ang_of_line": {"rings_of_3_4_5_or_7_atoms": {"5": 4, "7": 8}, "atoms_without_their_four_usual_neighbours": {}}, "shortest_and_longest_bonds_ang": {"C–C": [1.48, 1.71]}, "least_and_greatest_bond_angle_deg": [94, 133]}, "at_the_core": {"ang_from_the_core's_middle": 1.8, "side": "the extra half-plane's (compressed)", "clean_site's_Voronoi_volume_percent_over_the_crystal's": 6.2, "clean_site's_neighbours": {"C": 4}, "electron's_potential_energy_at_the_clean_site_over_the_far_atoms'_eV": 0.06, "nearest_atoms": "4 C at 1.74–1.90 Å", "ang_off_its_site": 0.31, "host_atoms_that_moved_over_0.3_bonds": 0, "Lowdin_charge_e": 1.0, "moment_added_to_the_cell_muB": 0.0, "atoms": ["S 0.00 0.00 0.00", "C 0.35 -1.70 0.01", "C 0.91 0.56 -1.38", "C 1.02 0.54 1.33", "C -1.54 -0.23 -1.08", "C -2.25 0.42 0.09", "C -1.05 -2.20 0.04", "C -0.17 2.50 -0.02", "C 0.28 -0.02 2.49", "C 0.68 2.07 1.26", "C 0.66 2.10 -1.30", "C 0.19 -0.01 -2.58", "C -2.07 -0.17 1.60", "C 2.35 0.02 -1.28", "C 1.08 -2.11 -1.28", "C 1.10 -2.11 1.26", "C -1.72 -1.68 -1.23", "C -1.85 1.97 0.01", "C 2.42 0.02 1.27", "C -1.28 0.46 -2.40", "C -1.76 -1.66 1.34"]}, "in_the_perfect_crystal": {"nearest_atoms": "4 C at 1.69–1.81 Å", "ang_off_its_site": 0.15, "host_atoms_that_moved_over_0.3_bonds": 0, "Lowdin_charge_e": 1.29, "moment_added_to_the_cell_muB": 1.0, "guest's_Hirshfeld_moment_muB": 0.34, "charge_correction_eV": 0.2, "atoms": ["S 0.00 0.00 0.00", "C -1.55 -0.64 0.15", "C 0.08 1.68 0.15", "C 0.91 -0.64 -1.27", "C 0.86 -0.61 1.48", "C 0.08 -0.06 -2.44", "C -2.16 -0.06 -1.15", "C -0.66 2.05 -1.15", "C -1.42 -2.15 0.13", "C 1.55 2.05 0.13", "C -2.16 -0.06 1.41", "C -0.67 2.05 1.41", "C 0.82 -2.15 -1.16", "C 2.30 -0.06 -1.16", "C 0.07 -0.05 2.66", "C 0.81 -2.13 1.39", "C 2.28 -0.05 1.39"]}}, "run_times": ["r²SCAN relaxation of the host alone in the dipole's cell, with a search for lower electronic states, in our DFT code (576 atoms): 310 s on 8 vCPUs (AMD EPYC).", "a search of a defect's sites and shapes, with the learned potential PET-MAD, 2 runs (576 atoms): 328 to 457 s each on 16 vCPUs (AMD EPYC).", "r²SCAN relaxation of the defect in the dipole's cell, with a search for lower electronic states, in our DFT code, 24 runs (576 atoms): 14 to 28 s each on one H100.", "relaxations with a learned potential, and not DFT, 10 runs (576 atoms): 6 to 22 s each on one shared H100.", "r²SCAN relaxation of the host after the guest has left, in the dipole's cell, with a search for lower electronic states, in our DFT code, 2 runs (576 atoms): 15 s each on one H100.", "HSE06 single point of the defect in the dipole's cell, with a search for lower electronic states, in our DFT code, 5 runs (576 atoms): 23 to 24 s each on one H100.", "HSE06 single point of the host alone in the dipole's cell, with a search for lower electronic states, in our DFT code (576 atoms): 22 s on one H200.", "r²SCAN relaxation of carriers that the clean core traps, in the dipole's cell, with a search for lower electronic states, in our DFT code, 2 runs (576 atoms): 314 to 429 s each on 8 vCPUs (AMD EPYC).", "dielectric-dependent r²SCAN hybrid single point of the defect in the dipole's cell, with a search for lower electronic states, in our DFT code (576 atoms): 28 s on one H100.", "dielectric-dependent r²SCAN hybrid single point of the host alone in the dipole's cell, with a search for lower electronic states, in our DFT code (576 atoms): 29 s on one H100.", "r²SCAN relaxation of the host alone in the perfect supercell, with a search for lower electronic states, in our DFT code (576 atoms): 261 s on 8 vCPUs (AMD EPYC).", "r²SCAN relaxation of the defect in the perfect supercell, with a search for lower electronic states, in our DFT code, 11 runs (576 atoms): 14 to 47 s each on one H100.", "HSE06 single point of the defect in the perfect supercell, with a search for lower electronic states, in our DFT code, 4 runs (576 atoms): 22 to 26 s each on one H100.", "HSE06 single point of the host alone in the perfect supercell, with a search for lower electronic states, in our DFT code (576 atoms): 25 s on one H200.", "dielectric-dependent r²SCAN hybrid single point of the defect in the perfect supercell, with a search for lower electronic states, in our DFT code (576 atoms): 30 s on one H100.", "dielectric-dependent r²SCAN hybrid single point of the host alone in the perfect supercell, with a search for lower electronic states, in our DFT code (576 atoms): 42 s on one H200."]}